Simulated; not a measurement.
{"formula": "K3GdCl6", "space_group": "R-3", "property": "effective masses", "method": {"name": "r²SCAN+rVV10 without spin–orbit coupling or phonons, as the bare bands' conductivity masses, averaged over each edge's carriers at 300 K", "program": "The DFT code and BoltzTraP2 26.3.1"}, "notes": ["A carrier's mass is the harmonic mean over directions.", "The distance to the next band is the least at one k-point, among the states within 0.1 eV of the edge.", "A density-of-states mass is that of one band with both spins which would hold as many carriers.", "Spin–orbit coupling on its heavy atoms can change the masses markedly.", "The moments are held in their order, which a real crystal may have lost at 300 K. Another order, even of nearly the same energy, can halve or double a heavy mass.", "Values are capped at 50 mₑ. A heavier mass is only rough, and the interpolation's noise can make it far too light.", "Coordinates of k are in the reciprocal axes of the conventional cell.", "The remaining notes are on the crystal's structure and ground state.", "The gap of a halide in r²SCAN+rVV10 is typically 25 to 35% too narrow, by our tests.", "r²SCAN+rVV10 can choose the wrong magnetic order, or give one to a crystal that really has none."], "caution": "Some of these results are doubtful; see the notes after them.", "values": {"electron_mass_mₑ": "over 50", "electron_masses_by_direction_mₑ": {"in the ab plane": "over 50", "along c": "over 50"}, "electron_density_of_states_mass_mₑ": 28, "effective_density_of_conduction_states_at_300_K_per_cm3": 3.7e+21, "conduction_bottom_at": "zone-boundary point k = (0.5, 0, 0.5)", "distance_to_the_next_conduction_band_of_its_spin_eV": 0.06, "distance_to_the_conduction_bottom_of_the_other_spin_eV": 1.19, "hole_mass_mₑ": 4.4, "hole_masses_by_direction_mₑ": {"in the ab plane": 6.8, "along c": 2.6}, "hole_density_of_states_mass_mₑ": 2.6, "effective_density_of_valence_states_at_300_K_per_cm3": 1e+20, "valence_top_at": "Γ", "distance_to_the_next_valence_band_of_its_spin_eV": 0.02, "distance_to_the_valence_top_of_the_other_spin_eV": 0.13}, "structure": {"cell": {"a": 7.795, "c": 18.364}, "sites": [["K", "3a", 0, 0, 0], ["K", "6c", 0, 0, 0.2784], ["Gd", "3b", 0, 0, 0.5], ["Cl", "18f", 0.0366, 0.2927, 0.5856]], "relaxed_in": "r²SCAN+rVV10", "starting_structure": "a calculated one from the Open Quantum Materials Database"}, "ground_state": {"method": "r²SCAN+rVV10", "program": "dft", "energy_above_hull_meV_per_atom": 48, "magnetic_order": "ferromagnetic", "kind_of_order_is_decided_in_this_method": false}, "notes_on_the_results": {"notes": ["Electrons, whose edge lies at the zone-boundary point k = (0.5, 0, 0.5): 11000 mₑ in the ab plane and 9000 along c, with a harmonic mean of 10000. Their density-of-states mass, that of one band with both spins which would hold as many carriers as all their valleys do, is 28.1 mₑ. At the edge's own wavevector, the next band of its spin lies 0.06 eV higher. Among the states within 0.1 eV of the edge, that vertical distance is no smaller. The other spin's edge lies about 1.19 eV higher.", "HSE06 puts the conduction bottom at Γ, so the electrons' masses may differ from these.", "The conduction bottom is probably gadolinium's empty 4f level, as it chiefly was in 161 of the 162 similar crystals with such heavy electrons whose edges we analysed. The electrons' masses then depend strongly on where that level falls, and in one repeat a second code's was nearly three times as heavy.", "The remaining notes are on the crystal's structure and ground state.", "Another structure of this formula, one from the Materials Project in space group P2_1/c, lies 26 meV per atom below the crystal.", "The magnetic order is undecided, since the lowest states are too close to rank with confidence. The spins lie 7.6 Å or more apart and hardly couple, so they would be paramagnetic at all but the lowest temperatures.", "The gap depends on the order: in r²SCAN+rVV10 and on the same k-points, another state, with opposed spins and no net moment, has a gap that is 0.07 eV wider."], "on_the_method": {"known_error": "We have no test on magnets or on bands as narrow as its electrons' and holes', whose masses depend strongly on the functional, and whose real carriers often hop as small polarons."}}, "run_times": {"this_property": ["r²SCAN+rVV10 single point with band energies, 6 runs (10 atoms, 128 k-points, spin-polarised): from 10 s (bands at 209 k-points) to 31 s (bands at 320 k-points) on 16 vCPUs, summing to 1.9 min.", "BoltzTraP2, band interpolation and Boltzmann transport (10 atoms, 24 bands, 321 irreducible k-points): 16 s on 4 vCPUs (AMD EPYC).", "Together these used 31 vCPU-minutes."]}}